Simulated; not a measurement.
{"formula": "Cu2ZrTe2Se", "space_group": "C2/m", "property": "band gap", "method": {"name": "HSE06, without phonons or spin–orbit coupling, but for the values that name the coupling", "program": "dft", "known_error": "In our tests on nine compounds of Cu with an early transition metal, HSE06 was usually too wide, by 0.3 eV on average, and in two such oxides of Ag it was within 0.25."}, "notes": ["HSE06's band edges were sought on its k-mesh, at points where the ground state's bands lie at or near their edges, and where its own levels pointed to a narrower gap. So a place that symmetry doesn't fix is usually taken from those bands, and is only rough.", "The change that spin–orbit coupling makes to the gap is from HSE06 made self-consistent with it.", "Coordinates of k are in the reciprocal axes of the conventional cell."], "values": {"band_gap_eV": 0.7, "gap_type": "indirect", "valence_top_at": "Γ", "conduction_bottom_at": "zone-boundary point k = (0, 0, 0.5)", "least_direct_gap_eV": 0.9, "least_direct_gap_at": "near k = (0.14, 0, 0.14)", "band_gap_with_spin_orbit_eV": 0.59, "least_direct_gap_with_spin_orbit_eV": 0.82}, "structure": {"cell": {"a": 20.004, "b": 4.04, "c": 7.271, "beta": 98.58}, "sites": [["Cu", "4i", 0.0454, 0, 0.1577], ["Cu", "4i", 0.2866, 0, 0.5765], ["Zr", "4i", 0.3583, 0, 0.9504], ["Te", "4i", 0.2496, 0, 0.2191], ["Te", "4i", 0.4184, 0, 0.6298], ["Se", "4i", 0.0812, 0, 0.8535]], "relaxed_in": "r²SCAN", "starting_structure": "a calculated one, made by putting other elements into a structure from the Materials Project or the Crystallography Open Database and relaxing it with the learned potential PET-OMat"}, "ground_state": {"method": "r²SCAN", "program": "dft", "energy_above_hull_meV_per_atom": 0, "band_gap_eV": 0.31, "band_gap_with_spin_orbit_eV": 0.24, "magnetic_order": "none"}, "run_times": {"this_property": ["HSE06 single point with band energies, 2 runs (12 atoms): 21 s (15 k-points, bands at 2 k-points) and 52 s (64 k-points, bands at 5 k-points) on 16 vCPUs (AMD EPYC).", "HSE06 single point (12 atoms, 64 k-points): 3.7 min on 16 vCPUs (AMD EPYC).", "HSE06+SOC single point with band energies (12 atoms, 15 k-points, bands at 2 k-points): 2.0 min on 32 vCPUs (AMD EPYC).", "Together these used 2.4 vCPU-hours."]}}